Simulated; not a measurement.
{"formula": "Rb2InNpCl6", "space_group": "P2_1/c", "property": "electric field gradients and quadrupole couplings", "method": {"name": "r²SCAN+U (U = 1 eV on Np)", "program": "dft", "known_error": "In our tests on 74 crystals, none a known magnet or with a U, 83 quadrupole couplings lay typically 10% from the measured ones, but small ones can be far off, and in four salts with nearly degenerate d orbitals Fe's Mössbauer splittings were mostly 1.6 to 3 times too large."}, "notes": ["The gradients are for atoms at rest. Vzz is the tensor's principal value of largest size. A coupling is the size of eQVzz/h, for the isotope's tabulated quadrupole moment Q (Stone, IAEA, INDC(NDS)-0833, 2021). A site's number counts its element's sites in the structure's order.", "Spin–orbit coupling is left out, which can move the gradients at and beside In and Np. In our tests it moved some heavy elements' by next to nothing, and Bi's in Bi₂Se₃ by over half.", "The gradients are those of the magnetic state, whose order, uneven filling of the orbitals or slight distortion can give a site a gradient or an asymmetry that the structure's symmetry forbids. Where it makes a site's atoms differ, the largest is given. An NQR line leaves out the hyperfine field of that order, which would split it.", "The remaining notes are on the crystal's structure and ground state.", "The ground state's moments on neptunium are the spins alone, without the orbital moments that spin–orbit coupling brings. The real moments on neptunium, and their order, may be quite different, or they may vanish.", "With spin–orbit coupling a gap in r²SCAN+U is usually too narrow, so it needn't be nearer the real one than the gap without.", "r²SCAN+U can choose the wrong magnetic order, or give one to a crystal that really has none."], "caution": "Some of these results are doubtful; see the notes after them.", "structure": {"cell": {"a": 7.618, "b": 8.294, "c": 13.089, "beta": 123.25}, "sites": [["Rb", "4e", 0.2149, 0.0783, 0.7472], ["In", "2a", 0, 0, 0], ["Np", "2d", 0.5, 0, 0.5], ["Cl", "4e", 0.1535, 0.1783, 0.4455], ["Cl", "4e", 0.2656, 0.7197, 0.4336], ["Cl", "4e", 0.3902, 0.0537, 0.2647]], "relaxed_in": "r²SCAN+U (U = 1 eV on Np)", "starting_structure": "a calculated one from the Alexandria database"}, "values": {"sites": {"Rb": {"Vzz_1e21_V_per_m2": -1.96, "asymmetry": 0.81, "isotope": "87Rb", "quadrupole_coupling_size_MHz": 6.31, "highest_NQR_line_MHz": 3.48}, "In": {"Vzz_1e21_V_per_m2": -1.23, "asymmetry": 0.46, "isotope": "115In", "quadrupole_coupling_size_MHz": 23.0, "highest_NQR_line_MHz": 3.77}, "Np": {"Vzz_1e21_V_per_m2": null}, "Cl1": {"Vzz_1e21_V_per_m2": 3.4, "asymmetry": 0.26, "Vzz_axis": "at 14° to its shortest bond (to Np)", "isotope": "35Cl", "quadrupole_coupling_size_MHz": 6.72, "highest_NQR_line_MHz": 3.4}, "Cl2": {"Vzz_1e21_V_per_m2": 3.69, "asymmetry": 0.26, "Vzz_axis": "towards a neighbouring Np", "isotope": "35Cl", "quadrupole_coupling_size_MHz": 7.29, "highest_NQR_line_MHz": 3.69}, "Cl3": {"Vzz_1e21_V_per_m2": 3.41, "asymmetry": 0.44, "Vzz_axis": "at 15° to its shortest bond (to Np)", "isotope": "35Cl", "quadrupole_coupling_size_MHz": 6.75, "highest_NQR_line_MHz": 3.48}}}, "ground_state": {"method": "r²SCAN+U", "program": "dft", "energy_above_hull_meV_per_atom": 45, "magnetic_order": "ferromagnetic", "kind_of_order_is_decided_in_this_method": false}, "notes_on_the_results": {"notes": ["In 10²¹ V/m², Vzz comes out as −9.94 (asymmetry 0.15) at Np. That isn't given as a value, since the f shell may be partly filled, and this calculation can't be relied on for which of its orbitals are filled.", "By Löwdin's projections, Cl1's p orbital along the axis of Vzz holds 1.77 electrons, and the two across it 1.89 each on average; Cl2's p orbital along the axis of Vzz holds 1.78 electrons, and the two across it 1.89 each on average; Cl3's p orbital along the axis of Vzz holds 1.77 electrons, and the two across it 1.89 each on average. These counts move charge from anions to cations, so they compare only between sites with like neighbours, and to about 0.03 electron. In our tests an imbalance of under 0.2 electron followed the gradient poorly.", "Where the asymmetry is near 1, Vzz's sign and axis say little.", "The remaining notes are on the crystal's structure and ground state.", "The magnetic order is undecided, since the lowest states are too close to rank with confidence. The spins lie 7.6 Å or more apart and hardly couple, so they would be paramagnetic at all but the lowest temperatures.", "The electrons with a U may settle in several states, and this is the lowest that a search found in this cell."]}, "run_times": {"this_property": ["r²SCAN+U single point with electric field gradients (20 atoms, 60 k-points, spin-polarised): 71 s on 16 vCPUs (Intel Xeon).", "r²SCAN+U single point (20 atoms, 60 k-points, spin-polarised): 30 s on 16 vCPUs (AMD EPYC).", "Together these used 27 vCPU-minutes."]}}